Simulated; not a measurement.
{"formula": "K2LaBiTe4", "space_group": "P2/m", "property": "orbital make-up of the electronic states", "method": {"name": "r²SCAN+rVV10, with Löwdin's projections of the states", "program": "our DFT code", "known_error": "In our tests on 61 crystals, our DFT code and VASP agreed within 0.05 eV on a centre and 1 point on a share nine times in ten, but another choice of orbitals often changes a share by 10 to 60% of itself, and typically moves a centre by 0.1 eV, or by 0.3 for an early metal's d and 0.7 for a metal's p."}, "notes": ["Our DFT code projects the states on free atoms' orbitals, made orthogonal by Löwdin's method, and our own script averages over energy, so counts and shares are approximate.", "A shell's centre is the mean energy of the middle 80% of its filled states, over all its element's atoms, and its marks are the means around their 10% and 90% points. Its count includes its share of the bonds, so a formally empty shell has one too.", "Energies are from the valence-band top, and states are counted down to −12 eV, or −17 for K 3p, La 5d, Bi 6s, Bi 6p, Te 5s and Te 5p. A shell may have gaps between its marks, so its centre is a mean and needn't be a level. Weight in a distant band can pull a mark far out, and the centre too.", "The shares of the highest filled and the lowest empty state are means over any states that are degenerate with them. Those within 0.3 eV can differ, since a flatter band nearby can outweigh that state.", "The rest of the states lies in shells that aren't named, such as most elements' outer s, or in no orbital, as between the atoms. Most metals' empty p shells aren't projected on, so their neighbours' counts and shares take in part of that weight.", "The d shell of La is wide enough to take in part of the neighbours' states, so its weight in the filled states can be too high.", "The f shell of La is empty in the free atom, so its count is mixed in from other states, and its weight in the filled states depends much on the projection.", "r²SCAN puts the empty f levels of La too low, so their share of the lowest empty states can be too high.", "These states are calculated without spin–orbit coupling, which would split Bi 6p and Te 5p.", "The remaining notes are on the crystal's structure and ground state.", "Without spin–orbit coupling, the gap in r²SCAN+rVV10 of a compound of Pb, Bi or Po can be far wider than the real one, as it is in PbTe and Bi₂Te₃.", "With spin–orbit coupling a gap in r²SCAN+rVV10 is usually too narrow, so it needn't be nearer the real one than the gap without."], "values": {"filled_shells": {"K 3p": {"electrons_per_atom": 6.0, "centre_eV": -13.43, "lower_mark_eV": -13.6, "upper_mark_eV": -13.2}, "La 5d": {"electrons_per_atom": 1.8, "centre_eV": null, "lower_mark_eV": null, "upper_mark_eV": -0.7}, "La 4f": {"electrons_per_atom": 0.2, "centre_eV": -0.58, "lower_mark_eV": -2.8, "upper_mark_eV": -0.2}, "Bi 6s": {"electrons_per_atom": 2.0, "centre_eV": -10.22, "lower_mark_eV": -11.7, "upper_mark_eV": -4.2}, "Bi 6p": {"electrons_per_atom": 2.4, "centre_eV": null, "lower_mark_eV": null, "upper_mark_eV": -1.8}, "Te 5s": {"electrons_per_atom": 1.8, "centre_eV": -9.66, "lower_mark_eV": -10.6, "upper_mark_eV": -8.5}, "Te 5p": {"electrons_per_atom": 4.8, "centre_eV": -1.17, "lower_mark_eV": -2.8, "upper_mark_eV": -0.3}}, "shares_within_0.3_eV_of_the_valence_band_top_percent": {"Te 5p": 88, "Bi 6s": 4, "La 4f": 3, "La 5d": 2, "Bi 6p": 1, "the rest": 2}, "shares_within_0.3_eV_of_the_conduction_band_bottom_percent": {"Bi 6p": 53, "Te 5p": 20, "Te 5s": 9, "La 4f": 4, "La 5d": 2, "the rest": 12}, "shares_of_the_highest_filled_state_percent": {"Te 5p": 91, "La 4f": 6, "Bi 6p": 1, "the rest": 2}, "shares_of_the_lowest_empty_state_percent": {"Bi 6p": 55, "Te 5p": 15, "Te 5s": 10, "La 4f": 5, "the rest": 15}}, "structure": {"cell": {"a": 8.001, "b": 4.612, "c": 8.545, "beta": 108.18}, "sites": [["K", "1a", 0, 0, 0], ["K", "1e", 0.5, 0.5, 0], ["La", "1f", 0, 0.5, 0.5], ["Bi", "1g", 0.5, 0, 0.5], ["Te", "2m", 0.2456, 0, 0.7196], ["Te", "2n", 0.267, 0.5, 0.2833]], "relaxed_in": "r²SCAN+rVV10", "starting_structure": "a calculated one from the Alexandria database"}, "ground_state": {"method": "r²SCAN+rVV10", "program": "our DFT code", "energy_above_hull_meV_per_atom": 11, "magnetic_order": "none"}, "notes_on_the_results": {"notes": ["Part of La 5d lies far down, among the s bands, which pull its lower mark down to −8.5 eV, and can pull its centre too, which comes out at −1.99 eV, so neither is given as a value.", "Part of Bi 6p lies far down, among the s bands, which pull its lower mark down to −8.0 eV, and can pull its centre too, which comes out at −2.98 eV, so neither is given as a value.", "The highest energy at which K 3p holds most of the states is −13.18 eV, and the next band begins 1.30 eV above that."]}, "run_times": {"this_property": ["Our DFT code, r²SCAN+rVV10 single point with density of states (8 atoms, 72 k-points, 672-point k-mesh for the density of states): 38 s on 16 vCPUs (Intel Xeon)."]}}